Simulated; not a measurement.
{"formula": "K2AgPuCl8", "space_group": "P-1", "property": "Bader charges", "method": {"name": "r²SCAN+U (U = 1 eV on Pu), with Bader's analysis of the density", "program": "our DFT code", "known_error": "In our tests on over 100 crystals, our DFT code's and VASP's mean charges of an element differed by 0.01 e in the median, and by about 0.3 e at most, in perchlorates, where our DFT code's match a calculation with all the electrons."}, "notes": ["Sites are numbered by element in the order of the structure's list, and are given only where an element's atoms differ by 0.05 e or more.", "A Bader charge is not an oxidation state: in a salt it's usually smaller, and in an alloy it also counts how the atoms share the space.", "Our own script averages the atoms' charges, and gives any maximum of the density on a bond between two like atoms of a non-metal or metalloid to those atoms.", "The values leave out spin–orbit coupling.", "The remaining notes are on the crystal's structure and ground state.", "An order of f orbitals can distort a crystal far more here than it really does.", "r²SCAN+U can choose the wrong magnetic order, or give one to a crystal that really has none."], "caution": "The crystal's structure or ground state is in some doubt; see the notes after the results.", "values": {"mean_charges_e": {"K": 0.88, "Ag": 0.85, "Pu": 2.3, "Cl": -0.61}, "charges_of_unlike_sites_e": {"Cl1": -0.64, "Cl2": -0.57, "Cl3": -0.6, "Cl4": -0.65}, "mean_basin_volumes_Å3": {"K": 21.8, "Ag": 21.5, "Pu": 18.1, "Cl": 34.0}}, "structure": {"cell": {"a": 6.213, "b": 6.793, "c": 9.053, "alpha": 85.48, "beta": 89.25, "gamma": 83.52}, "sites": [["K", "2i", 0.3908, 0.5143, 0.751], ["Ag", "1a", 0, 0, 0], ["Pu", "1b", 0, 0, 0.5], ["Cl", "2i", 0.1137, 0.3025, 0.3404], ["Cl", "2i", 0.1736, 0.0944, 0.7533], ["Cl", "2i", 0.2625, 0.7158, 0.034], ["Cl", "2i", 0.3588, 0.7836, 0.4564]], "relaxed_in": "r²SCAN+U (U = 1 eV on Pu)", "starting_structure": "a calculated one from the Alexandria database"}, "ground_state": {"method": "r²SCAN+U", "program": "our DFT code", "energy_above_hull_meV_per_atom": 53, "magnetic_order": "antiferromagnetic"}, "notes_on_the_results": {"notes": ["The basins leave out 6% of the cell, where the density is under 0.001 electrons per bohr³.", "The remaining notes are on the crystal's structure and ground state.", "The crystal's relaxation began in space group P2/m with 12 atoms in the primitive cell, and didn't keep that symmetry.", "The ground state's moments on plutonium are the spins alone, without the orbital moments that spin–orbit coupling brings. The real moments on plutonium, and their order, may be quite different, or they may vanish.", "The crystal has moments on Ag, which has no U, and in our tests on such compounds the gap in r²SCAN+U was typically a third of HSE06's."]}, "run_times": {"this_property": ["Our DFT code, r²SCAN+U single point with Bader charges (24 atoms, 56 k-points, spin-polarised): 49 s on 16 vCPUs (AMD EPYC)."]}}